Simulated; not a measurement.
{"formula": "Ba3(CO3)Cl4", "space_group": "Pnma", "property": "band gap under pressure", "method": {"name": "r²SCAN, from cells of slightly less and more volume with the shape and atoms relaxed, at 0 K", "program": "dft", "known_error": "In our tests of r²SCAN on nine mostly stiff crystals without moments, the gap's dE/d ln V was on average 1.0 eV from the measured one and its dE/dP 7 meV per GPa, though a soft crystal's error per GPa can be many times that."}, "notes": ["The remaining notes are on the crystal's structure and ground state.", "The gap in r²SCAN is typically 20 to 30% too narrow, by our tests."], "caution": "Some of these results are doubtful; see the notes after them.", "structure": {"cell": {"a": 8.411, "b": 9.557, "c": 12.472}, "sites": [["Ba", "4c", 0.045, 0.25, 0.0354], ["Ba", "8d", 0.0501, 0.5075, 0.3195], ["C", "4c", 0.2775, 0.25, 0.2887], ["O", "4c", 0.1403, 0.25, 0.2437], ["O", "8d", 0.1573, 0.6324, 0.8137], ["Cl", "4c", 0.1617, 0.25, 0.7965], ["Cl", "4c", 0.4514, 0.25, 0.0143], ["Cl", "8d", 0.1952, 0.5409, 0.08]], "relaxed_in": "r²SCAN", "starting_structure": "a calculated one from the Materials Project"}, "values": {"gap_slope_with_pressure_meV_per_GPa": -7.7, "gap_slope_with_log_volume_eV": 0.26, "least_direct_gap_slope_with_log_volume_eV": 0.2, "hydrostatic_bulk_modulus_GPa": 33.9}, "ground_state": {"method": "r²SCAN", "program": "dft", "energy_above_hull_meV_per_atom": 0, "band_gap_eV": 5.4, "magnetic_order": "none"}, "notes_on_the_results": {"notes": ["With 2% less and more volume (steps of 0.02 in ln V), and the shape and atoms relaxed, the pressure changes by +0.71 and −0.64 GPa, which is a bulk modulus of 33.9 GPa. Each 1% of volume changes a by 0.21%, b by 0.23% and c by 0.57%.", "The r²SCAN gap changes by −4 meV when squeezed and by +6 meV when stretched, so dE/d ln V is 0.26 eV and dE/dP is −7.7 meV per GPa.", "The least direct gap changes by −3 meV when squeezed and by +5 meV when stretched, so its dE/d ln V is 0.20 eV and its dE/dP is −5.8 meV per GPa.", "A slope of under 1 eV in the volume is within the method's error, so even its sign is unsure."]}, "run_times": {"this_property": ["r²SCAN relaxation in a fixed cell, 6 runs (44 atoms, 54 k-points): from 26 s (3 steps) to 3.0 min (5 steps) on 16 vCPUs, summing to 8.8 min.", "r²SCAN single point with band energies, 3 runs (44 atoms, 12 k-points, bands at 21 k-points): 30 to 47 s each on 16 vCPUs (Intel Xeon), summing to 2.0 min.", "Together these used 2.9 vCPU-hours."]}}